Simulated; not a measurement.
{"formula": "RhPt3Al2", "space_group": "Pmc2_1", "property": "relaxed structure and formation energy", "method": {"name": "r²SCAN", "program": "our DFT code", "known_error": "On alloys and other crystals with few anions or none in our tests, it missed measured formation enthalpies by 0.05 eV per atom and volumes by 1.5% on average. Its competing phases and elements may have used any of our builds. Put on one zero, their energies agreed within 0.13 meV per atom in nine of ten, but about one magnetic run in fifty ended in another state."}, "notes": ["A learned potential took the relaxation's first steps, and DFT finished it. No distortion of lower symmetry was looked for, except any that an order of spins or orbitals brings, so the crystal may be unstable against one.", "The values with spin–orbit coupling rest on a further run, with no atom moved. All the others leave it out. In our tests on six compounds, our DFT code and VASP differed by 0.01 eV per atom on average in the coupling's effect on the formation energy.", "The hull is built from a list of measured and predicted phases of these elements, in the same method. Most of those were relaxed by a learned potential and then loosely by DFT, which in a few left the potential's cell as it was.", "In our tests the cohesive energies of 22 transition metals missed by 0.4 eV per atom on average, and a compound carries its elements' errors in proportion.", "The states at the Fermi level are averaged over about 0.1 eV.", "A label such as Pt1 counts that element's sites, in the structure's order.", "The formation energy is relative to fcc Rh, fcc Pt and fcc Al.", "Our list of phases has no other structure of this formula, so none was compared."], "values": {"formation_energy_eV_per_atom": -0.869, "energy_above_hull_meV_per_atom": 10, "cohesive_energy_eV_per_atom": 5.81, "band_gap_eV": 0.0, "states_at_fermi_level_per_eV_per_atom": 0.41, "unenhanced_sommerfeld_coefficient_mJ_per_K2_per_mol_of_atoms": 0.97, "density_g_per_cm3": 14.35, "volume_Å3_per_atom": 14.31, "magnetic_order": "none", "formation_energy_with_spin_orbit_eV_per_atom": -0.843, "band_gap_with_spin_orbit_eV": 0.0, "states_at_fermi_level_with_spin_orbit_per_eV_per_atom": 0.42, "dimensions_of_bonding": 3, "is_polar": true, "nearest_neighbours_Å": {"Rh–Al": 2.52, "Pt–Al": 2.54}, "neighbours": {"Rh": "5 Al (2 at 2.52, 1 at 2.57 and 2 at 2.87 Å), 2 Rh at 2.74 Å and 6 Pt (3 at 2.83, 2 at 2.86 and 1 at 2.99 Å)", "Pt1": "5 Al at 2.57 to 2.80 Å, 6 Pt (2 at 2.83, 2 at 2.89 and 2 at 2.91 Å) and 2 Rh at 2.83 and 2.99 Å", "Pt2": "5 Al at 2.54 to 2.83 Å, 4 Rh (2 at 2.83 and 2 at 2.86 Å) and 4 Pt (1 at 2.87, 2 at 2.91 and 1 at 2.99 Å)", "Pt3": "5 Al (2 at 2.54, 1 at 2.64 and 2 at 2.93 Å) and 8 Pt at 2.75 to 2.99 Å", "Al1": "9 Pt at 2.54 to 2.93 Å and 1 Rh at 2.57 Å", "Al2": "4 Rh (2 at 2.52 and 2 at 2.87 Å) and 6 Pt at 2.54 to 2.83 Å"}, "shortest_distances_of_other_pairs_Å": {"Al–Al": 3.27}, "lowest_mixture_of_other_formulas": [{"formula": "Pt3Al", "space_group": "P4/mbm", "share_of_atoms": 0.667, "formation_energy_eV_per_atom": -0.736, "structure_is_from": "the Materials Project"}, {"formula": "RhAl", "space_group": "Pm-3m", "share_of_atoms": 0.333, "formation_energy_eV_per_atom": -1.167, "structure_is_from": "the Materials Project"}], "energy_above_that_mixture_meV_per_atom": 10}, "structure": {"cell": {"a": 4.073, "b": 7.835, "c": 5.381}, "sites": [["Rh", "2a", 0, 0.0341, 0], ["Pt", "2a", 0, 0.3163, 0.3729], ["Pt", "2b", 0.5, 0.1803, 0.7041], ["Pt", "2b", 0.5, 0.4635, 0.078], ["Al", "2a", 0, 0.3461, 0.8542], ["Al", "2b", 0.5, 0.143, 0.2268]], "relaxed_in": "r²SCAN", "before_relaxation": {"source": "a guess, made by putting other elements into another crystal's structure, and relaxing or resizing it with learned potentials", "space_group": "Pmc2_1", "cell": {"a": 4.067, "b": 7.857, "c": 5.384}, "sites": [["Rh", "2a", 0, 0.0338, 0], ["Pt", "2a", 0, 0.3167, 0.3727], ["Pt", "2b", 0.5, 0.1806, 0.707], ["Pt", "2b", 0.5, 0.4623, 0.0797], ["Al", "2a", 0, 0.3478, 0.8519], ["Al", "2b", 0.5, 0.1425, 0.2308]]}}, "notes_on_the_results": {"notes": ["The relaxed crystal is itself among the listed phases, one built by analogy with a form of RhPt₃Ga₂.", "No lower state came from starting with parallel or opposed spins."]}, "run_times": {"relaxation_and_ground_state": ["The learned potential PET-MAD, first guess at the structure, which DFT may not use (12 atoms): 17 s on 4 vCPUs (AMD EPYC).", "Our DFT code, r²SCAN single point, 10 runs (12 atoms): from 17 s (256 k-points, light settings) to 41 s (504 k-points) on 4 vCPUs (AMD EPYC), summing to 4.3 min.", "Our DFT code, r²SCAN single point, 5 runs (spin-polarised, light settings): from 13 s (12 atoms, 210 k-points) to 35 s (24 atoms, 128 k-points) on 16 vCPUs (AMD EPYC), summing to 2.0 min.", "Our DFT code, r²SCAN relaxation (12 atoms, 240 k-points, 5 steps): 14 s on 16 vCPUs (AMD EPYC).", "Our DFT code, r²SCAN single point with band energies (12 atoms, 280 k-points, bands at 240 k-points): 26 s on 16 vCPUs (AMD EPYC).", "Our DFT code, r²SCAN single point with density of states (12 atoms, 108 k-points, 864-point k-mesh for the density of states): 15 s on 16 vCPUs (AMD EPYC).", "Our DFT code, r²SCAN+SOC single point with density of states (12 atoms, 108 k-points, 864-point k-mesh for the density of states): 42 s on 16 vCPUs (AMD EPYC).", "Together these used 77 vCPU-minutes."]}}